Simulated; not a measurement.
{"material": "amorphous SiO₂/largely crystalline HfO₂ with an oxide layer of 50% Mg and 50% Tm, at 3.6×10¹⁴ cations/cm²", "family": "thinner and thicker dipole layers between amorphous silica and largely crystalline hafnia", "design": {"dopant": "Mg", "codopant": "Tm", "share": 50, "cations": 4}, "added_cations_1e14_per_cm2": {"Mg": 1.81, "Tm": 1.81}, "method": "Learned potentials made this structure. NEP89 quenched the two films, and PET-MAD relaxed them, and then, with every mass set to 25 u, melted the middle of the stack at 5000 K, held it at 3200 K for 4.5 ps, cooled it to 1400 K in 9 ps and then to 100 K, and relaxed it. r²SCAN in our DFT code at 500 eV (PAW, Γ point, dipole correction) then relaxed it for up to 12 steps, towards 0.12 eV/Å. Atoms tagged 0 stayed where the potentials put them, and those tagged 2 moved as one body. The undoped stacks' and crystalline oxides' values were calculated beforehand in our DFT code, with the same PAW files. A threshold shift is the vacuum step of a blank, which is the same stack with a layer of HfO₂, less this stack's. The learned potential is poor for open 4f shells, so it melted Lu in place of Tm, and only the DFT relaxation tells the two apart. There Tm is trivalent, with its 4f electrons held in the core, so their levels are left out of the gap. The blank's layer has as many cations as this one. What HSE06 adds to the blank is taken from a blank with eight. No cell was tested for whether bonds still join the silica to the hafnia.", "check_against_measurements": "At this dose the method failed its check. With La, Al and Y, mean shifts from the blank were 0.165 V off, where predicting no shift gives 0.166, though the three came out in the measured order. From the stack with no layer, which wasn't the check's zero, they were 0.05 V off. The measured values were interpolated or scaled from other doses, and the other elements and quantities are unchecked at this one. Measured with Mg alone, in other stacks: −0.2 V (Ritzenthaler et al., ICICDT 2015) and −0.5 V (Sato et al., VLSI Symposium 2008), both at unknown doses. No measured shift was compared for Tm.", "limits": "There is no silicon channel, gate metal or fixed charge, and the layer was put at the interface by hand. The potentials have no explicit long-range electrostatics. PET-MAD's energies favour large dipoles more than r²SCAN's do, so it probably exaggerates differences between layers. The slab's free faces can set its gap. The melt's height is fixed by an assumed volume for each oxide, which the added thickness mostly repeats.", "note": "This is one small glass. Its step scatters from glass to glass by 0.6 to 1.2 V, depending on the layer, so only the mean of many is a prediction. A state's shares are as our DFT code divides it among the atoms, and another division would give other shares.", "caution": "Some of these results are doubtful; see the notes after them.", "zero_of_the_shifts": "The blank only adds HfO₂ to HfO₂, which should shift nothing, yet its vacuum step lies 0.21 ± 0.05 V from that of the stack with no layer, for an unknown cause. So the zero of these shifts is unsure by about that much, and those from the blank were mostly more negative than the measured ones.", "threshold_shift_of_all_cells_V": {"mean": -0.26, "standard_error": 0.084, "cells": 127, "mean_from_the_stack_with_no_layer": -0.047}, "r2SCAN": {"vacuum_step_hafnia_less_silica_eV": -2.105, "slab_gap_eV": 3.654, "highest_filled_state_shares": {"Si": 0.04, "O": 0.95, "Hf": 0.0, "Tm": 0.0, "Mg": 0.01}, "lowest_empty_state_shares": {"Si": 0.0, "O": 0.4, "Hf": 0.6, "Tm": 0.0, "Mg": 0.0}, "threshold_shift_V": 0.165, "largest_force_left_eV_per_angstrom": 0.289, "dopants": {"Mg": {"effective_coordination_number": 4.19, "oxygen_bond_angstrom": 2.043, "share_of_its_oxygens_on_Si": 0.9, "share_of_its_oxygens_on_Hf": 0.5}, "Tm": {"effective_coordination_number": 4.14, "oxygen_bond_angstrom": 2.141, "share_of_its_oxygens_on_Si": 0.86, "share_of_its_oxygens_on_Hf": 0.29}}, "Si_O_Si_bridges": 42, "oxygens_on_one_Si": 13, "O_O_bonds": 0}, "structure_from_the_learned_potentials": {"cell_angstrom": [10.5, 10.5, 28.0], "elements": "Si O O Si O O O O O O O O O O Si O O O O Si O Si O Si O O O Si O O Si O Si Si O O O O O Si O O Si Si Si Si Si O O O O O O Si Si O O O Si Si Si Si O O O O O O Si Si O O O O O Hf O O Hf Hf O O O Hf Hf O Hf O Hf O O Hf O O O O O O O O O O Hf Hf O Hf O Hf Hf Hf O O Hf O O O O O O O O Hf O O O O O O Hf O O Hf O Hf Hf O Hf O Hf Hf Hf O O O Tm O Mg O Mg O O Tm O", "tags": "011000001100101101111111010100100110011011101011111001101100001100000110122221121212221222111222221221211121111121112211121121211222111122212122111111111", "positions_angstrom": [[5.218, 5.362, 8.215], [0.82, 6.192, 11.51], [8.168, 3.683, 9.587], [4.324, 3.213, 6.326], [1.137, 1.319, 6.142], [6.629, 0.207, 6.344], [0.399, 10.289, 8.296], [4.559, 6.758, 7.656], [2.573, 4.664, 10.016], [3.325, 1.573, 12.897], [2.836, 3.386, 5.684], [2.194, 7.564, 6.872], [0.935, 8.18, 10.143], [7.838, 1.337, 8.462], [1.62, 3.431, 9.525], [9.128, 6.103, 10.226], [4.456, 1.588, 6.455], [9.148, 8.65, 10.09], [5.662, 6.998, 12.375], [0.511, 1.442, 11.302], [5.401, 5.729, 9.828], [4.571, 9.632, 9.639], [3.876, 10.248, 10.986], [6.697, 1.738, 12.472], [0.028, 6.51, 5.724], [0.906, 10.493, 11.762], [10.154, 7.907, 7.877], [10.042, 7.325, 10.855], [5.563, 3.87, 5.45], [4.366, 4.037, 7.749], [5.671, 3.738, 14.352], [4.326, 9.26, 6.504], [7.028, 4.199, 6.152], [9.322, 4.796, 9.316], [9.661, 7.738, 12.393], [3.38, 8.829, 8.868], [7.637, 2.713, 6.36], [5.503, 8.394, 10.177], [5.803, 3.064, 12.9], [1.472, 2.885, 6.421], [3.391, 6.935, 11.118], [6.887, 7.628, 14.833], [5.031, 6.976, 10.855], [0.607, 7.782, 6.554], [2.344, 5.632, 11.339], [0.201, 0.11, 6.675], [0.041, 7.036, 13.554], [4.325, 7.242, 14.812], [0.421, 2.577, 12.519], [7.528, 1.668, 18.095], [6.123, 5.308, 14.247], [1.792, 2.91, 8.012], [9.182, 0.542, 6.363], [5.666, 6.853, 14.0], [8.177, 2.064, 9.867], [9.522, 5.233, 7.773], [6.936, 1.752, 10.863], [1.732, 2.094, 10.405], [10.381, 8.952, 9.109], [7.81, 1.194, 6.86], [5.103, 0.162, 6.896], [3.623, 8.076, 7.443], [0.153, 4.023, 9.736], [9.579, 1.543, 10.481], [5.194, 0.178, 8.504], [0.514, 9.245, 5.84], [6.644, 5.122, 7.447], [0.252, 3.848, 5.948], [9.777, 5.136, 6.186], [4.118, 0.253, 12.578], [2.733, 4.826, 12.66], [8.309, 4.967, 5.464], [5.671, 9.873, 16.671], [5.435, 8.426, 20.725], [5.436, 5.707, 20.541], [1.938, 6.962, 22.122], [1.937, 5.708, 20.541], [1.603, 7.594, 13.54], [9.058, 5.648, 18.416], [5.433, 1.706, 22.114], [7.189, 9.753, 18.902], [3.683, 0.413, 22.479], [3.675, 10.192, 18.776], [7.184, 9.544, 21.011], [0.185, 4.299, 21.028], [1.932, 3.181, 20.732], [2.715, 8.349, 14.997], [7.181, 2.853, 22.548], [8.932, 1.706, 22.117], [8.934, 3.184, 20.736], [8.098, 1.845, 13.229], [0.465, 3.252, 17.085], [10.496, 1.567, 18.05], [7.184, 8.108, 22.544], [1.928, 0.458, 20.527], [8.939, 5.712, 20.547], [8.931, 0.459, 20.528], [1.937, 8.428, 20.724], [0.166, 7.008, 18.508], [0.182, 2.853, 22.55], [5.433, 0.455, 20.527], [8.87, 9.626, 16.802], [3.684, 4.296, 21.021], [1.849, 0.3, 18.148], [0.23, 4.489, 18.852], [5.231, 6.064, 18.547], [3.686, 8.11, 22.543], [1.978, 6.059, 18.332], [6.982, 3.384, 17.268], [3.737, 3.561, 17.032], [8.757, 6.923, 16.878], [3.613, 4.533, 18.886], [5.435, 6.96, 22.123], [6.859, 3.156, 15.311], [3.613, 7.142, 18.471], [2.348, 2.082, 17.329], [7.181, 0.412, 22.484], [3.688, 5.665, 22.496], [6.58, 7.347, 18.09], [5.726, 0.442, 12.785], [4.163, 3.508, 14.996], [3.686, 9.544, 21.007], [7.226, 4.681, 18.9], [1.984, 4.632, 16.855], [7.186, 5.665, 22.501], [1.763, 7.209, 16.466], [8.936, 8.431, 20.733], [0.216, 9.631, 18.791], [8.954, 0.327, 18.438], [5.435, 3.18, 20.729], [0.193, 5.666, 22.504], [1.931, 1.706, 22.115], [8.979, 4.108, 16.98], [5.539, 0.414, 18.337], [7.12, 8.564, 16.695], [10.026, 7.834, 14.923], [0.186, 9.546, 21.009], [0.18, 0.411, 22.484], [8.938, 6.963, 22.129], [0.038, 8.251, 16.867], [7.184, 4.298, 21.026], [5.155, 2.261, 17.658], [3.682, 2.854, 22.544], [0.19, 8.109, 22.543], [2.272, 3.098, 13.639], [3.418, 9.53, 13.432], [8.488, 6.462, 14.99], [9.839, 5.539, 13.886], [2.029, 8.943, 11.704], [0.498, 2.943, 15.15], [5.427, 4.802, 16.997], [9.456, 3.31, 13.757], [1.651, 9.728, 16.435]]}, "structure_after_r2SCAN": {"cell_angstrom": [10.5, 10.5, 28.0], "elements": "Si O O Si O O O O O O O O O O Si O O O O Si O Si O Si O O O Si O O Si O Si Si O O O O O Si O O Si Si Si Si Si O O O O O O Si Si O O O Si Si Si Si O O O O O O Si Si O O O O O Hf O O Hf Hf O O O Hf Hf O Hf O Hf O O Hf O O O O O O O O O O Hf Hf O Hf O Hf Hf Hf O O Hf O O O O O O O O Hf O O O O O O Hf O O Hf O Hf Hf O Hf O Hf Hf Hf O O O Tm O Mg O Mg O O Tm O", "tags": "011000001100101101111111010100100110011011101011111001101100001100000110122221121212221222111222221221211121111121112211121121211222111122212122111111111", "positions_angstrom": [[5.218, 5.362, 8.215], [1.074, 5.878, 11.815], [8.252, 3.658, 9.621], [4.324, 3.213, 6.326], [1.137, 1.319, 6.142], [6.629, 0.207, 6.344], [0.399, 10.289, 8.296], [4.559, 6.758, 7.656], [2.689, 4.639, 10.032], [3.519, 1.496, 12.827], [2.836, 3.386, 5.684], [2.194, 7.564, 6.872], [0.754, 8.006, 10.198], [7.838, 1.337, 8.462], [1.686, 3.456, 9.523], [9.099, 6.123, 10.206], [4.456, 1.588, 6.455], [9.039, 8.8, 10.041], [5.873, 7.0, 12.242], [0.621, 1.381, 11.222], [5.47, 5.687, 9.808], [4.62, 9.602, 9.603], [3.963, 10.151, 10.982], [6.926, 1.484, 12.428], [0.028, 6.51, 5.724], [0.99, 10.378, 11.519], [10.154, 7.907, 7.877], [9.722, 7.486, 10.801], [5.563, 3.87, 5.45], [4.366, 4.037, 7.749], [5.948, 3.609, 14.183], [4.326, 9.26, 6.504], [7.028, 4.199, 6.152], [9.372, 4.794, 9.316], [9.719, 7.492, 12.399], [3.38, 8.829, 8.868], [7.637, 2.713, 6.36], [5.581, 8.356, 10.05], [6.115, 2.873, 12.779], [1.472, 2.885, 6.421], [3.506, 6.912, 11.094], [7.186, 7.452, 14.638], [5.139, 6.964, 10.787], [0.607, 7.782, 6.554], [2.615, 5.51, 11.425], [0.201, 0.11, 6.675], [0.416, 6.63, 13.209], [4.596, 7.143, 14.689], [0.538, 2.413, 12.506], [7.886, 1.392, 17.792], [6.27, 5.18, 14.0], [1.792, 2.91, 8.012], [9.182, 0.542, 6.363], [5.902, 6.744, 13.849], [8.28, 2.029, 9.839], [9.522, 5.233, 7.773], [7.103, 1.57, 10.828], [1.836, 2.116, 10.389], [10.381, 8.952, 9.109], [7.81, 1.194, 6.86], [5.103, 0.162, 6.896], [3.623, 8.076, 7.443], [0.248, 4.122, 9.749], [9.72, 1.537, 10.365], [5.194, 0.178, 8.504], [0.514, 9.245, 5.84], [6.644, 5.122, 7.447], [0.252, 3.848, 5.948], [9.777, 5.136, 6.186], [4.287, 0.159, 12.544], [3.242, 4.709, 12.654], [8.309, 4.967, 5.464], [6.004, 9.68, 16.45], [5.766, 8.17, 20.518], [5.767, 5.451, 20.334], [2.269, 6.706, 21.915], [2.268, 5.452, 20.334], [1.853, 7.588, 13.297], [9.387, 5.382, 18.194], [5.764, 1.45, 21.907], [7.519, 9.502, 18.693], [4.014, 0.157, 22.272], [4.012, 9.937, 18.577], [7.515, 9.288, 20.804], [0.516, 4.043, 20.821], [2.263, 2.925, 20.525], [2.94, 8.194, 14.823], [7.512, 2.598, 22.341], [9.263, 1.45, 21.909], [9.265, 2.929, 20.528], [8.32, 1.458, 13.187], [0.828, 2.969, 16.974], [10.85, 1.294, 17.944], [7.515, 7.852, 22.337], [2.259, 0.202, 20.32], [9.27, 5.457, 20.34], [9.262, 0.203, 20.32], [2.268, 8.172, 20.517], [0.468, 6.723, 18.295], [0.513, 2.597, 22.343], [5.764, 0.2, 20.319], [9.211, 9.364, 16.589], [4.015, 4.04, 20.814], [2.162, 0.025, 17.974], [0.573, 4.235, 18.673], [5.547, 5.824, 18.341], [4.017, 7.854, 22.336], [2.305, 5.816, 18.116], [7.31, 3.154, 17.072], [4.065, 3.294, 16.86], [9.017, 6.665, 16.678], [3.94, 4.28, 18.69], [5.766, 6.704, 21.916], [7.264, 3.138, 15.08], [3.93, 6.892, 18.349], [2.689, 1.812, 17.174], [7.512, 0.156, 22.276], [4.019, 5.409, 22.288], [6.84, 7.144, 17.878], [5.895, 0.252, 12.746], [4.488, 3.262, 14.859], [4.016, 9.289, 20.8], [7.547, 4.429, 18.694], [2.317, 4.365, 16.64], [7.517, 5.409, 22.294], [2.128, 6.975, 16.344], [9.267, 8.175, 20.526], [0.533, 9.356, 18.622], [9.289, 0.056, 18.223], [5.766, 2.924, 20.522], [0.524, 5.41, 22.297], [2.262, 1.45, 21.908], [9.326, 3.819, 16.814], [5.87, 0.168, 18.122], [7.429, 8.35, 16.498], [10.48, 7.427, 14.745], [0.517, 9.291, 20.802], [0.511, 0.156, 22.277], [9.269, 6.707, 21.922], [0.34, 7.948, 16.64], [7.515, 4.043, 20.819], [5.514, 2.03, 17.482], [4.013, 2.598, 22.337], [0.52, 7.853, 22.336], [2.429, 3.003, 13.544], [3.622, 9.478, 13.435], [8.828, 6.336, 14.72], [10.07, 5.207, 13.73], [2.124, 8.828, 11.608], [0.744, 2.657, 15.068], [5.746, 4.556, 16.801], [9.542, 3.03, 13.851], [1.91, 9.493, 16.259]]}, "notes_on_the_results": {"known_limit": "Where our DFT code holds a lanthanide's 4f shell in the core, it uses pslibrary's PAW files with an added f projector. That projector was set by agreement with VASP, so a repeat in VASP isn't wholly independent. "}, "run_times": ["melt and quench of 2 cells with the learned potential PET-MAD, 64 runs (153 atoms): 1,889 to 3,567 s each on 4 vCPUs (AMD EPYC, Intel Xeon).", "r²SCAN relaxation in our DFT code, 128 runs (153 atoms): 100 to 646 s each on 16 vCPUs (AMD EPYC, Intel Xeon).", "HSE06 single point in our DFT code, 4 runs (153 atoms): 414 to 759 s each on 16 vCPUs (AMD EPYC)."]}